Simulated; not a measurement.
{"series": "HfO2 with 2 Al on cation sites and 2 Ta on cation sites, in a cell of 32 formula units, as a (001) film", "what_changes": "the strain", "about": "These values are gathered from the members' own records, and the series may have further members that aren't given here. A pair of members is compared in the methods that have both. The methods disagree on it if two put it in opposite orders, each by more than any stated margin, and it's otherwise too close to tell if one is within that margin. Signs are counted likewise. A percentage is null where the mean size is within the margin. Agreement between methods doesn't show that they're right.", "quantities": [{"quantity": "the monoclinic (P2₁/c) phase's energy over that of the polar phase in the film's named orientation, in meV per formula unit", "methods_and_checks": ["DFT, from structures that the learned potential PET-MAD proposed. Each semilocal functional has its own relaxations, and any other method is a single point on those of r²SCAN+rVV10. A film is a bulk cell, strained from its own composition's stress-free polar phase. This phase takes its lowest orientation on that plane in r²SCAN+rVV10, while the polar one that it's set against isn't turned. The other methods mostly keep that orientation, which needn't be their lowest. The nearest checks against measurements follow, for r²SCAN+rVV10. The tetragonal phase's energy over the monoclinic's at 0 K, against the heats of that change in hot HfO2 and ZrO2: 28% too high on 2 values (mark 30%); the change is 98% off. This missed our marks. Whether the dopants with which one lab found a high remanent polarisation (Y, La, Sr, Ba, Nd, Sm and Er) favour polar over monoclinic HfO2, at 6.25%, more than those with a low one (Al, Ga, In, Mg, Co and Ni): 42 of 42 pairs go the right way. This met our marks. The order within either group wasn't tested. Which way HfO2's phases move with more Y, Sr, Ba, Mg or Ce, against experiment: 5 of 6 go the right way. This met our marks. The wrong one is Mg's."], "members": [{"member": "-2%", "r²SCAN+rVV10": -39.9, "r²SCAN": -53.0, "PBEsol": -54.8, "LDA": -46.3, "HSE06": -60.1}, {"member": "0%", "r²SCAN+rVV10": -29.5, "r²SCAN": -39.6, "PBEsol": -45.6, "LDA": -38.9, "HSE06": -47.8}, {"member": "2%", "note": "No value, as the polar phase distorted past our own limits for counting it as that phase, or changed its variant."}], "agreement": {"margin": 2.0, "all methods": {"on_each_member's_sign": {"agree": 2, "disagree": 0}, "on_each_pair's_order": {"agree": 1, "disagree": 0}}, "r²SCAN against r²SCAN+rVV10": {"on_each_member's_sign": {"agree": 2, "disagree": 0}, "on_each_pair's_order": {"agree": 1, "disagree": 0}, "mean_difference": -11.6, "mean_absolute_difference_as_percent_of_the_mean_size": 33.4, "mean_absolute_difference_in_changes_between_members_as_percent_of_their_mean_size": 28.8}, "PBEsol against r²SCAN+rVV10": {"on_each_member's_sign": {"agree": 2, "disagree": 0}, "on_each_pair's_order": {"agree": 1, "disagree": 0}, "mean_difference": -15.5, "mean_absolute_difference_as_percent_of_the_mean_size": 44.7, "mean_absolute_difference_in_changes_between_members_as_percent_of_their_mean_size": 11.5}, "LDA against r²SCAN+rVV10": {"on_each_member's_sign": {"agree": 2, "disagree": 0}, "on_each_pair's_order": {"agree": 1, "disagree": 0}, "mean_difference": -7.9, "mean_absolute_difference_as_percent_of_the_mean_size": 22.8, "mean_absolute_difference_in_changes_between_members_as_percent_of_their_mean_size": 28.8}, "HSE06 against r²SCAN+rVV10": {"on_each_member's_sign": {"agree": 2, "disagree": 0}, "on_each_pair's_order": {"agree": 1, "disagree": 0}, "mean_difference": -19.2, "mean_absolute_difference_as_percent_of_the_mean_size": 55.5, "mean_absolute_difference_in_changes_between_members_as_percent_of_their_mean_size": 18.3}}}, {"quantity": "the tetragonal (P4₂/nmc) phase's energy over that of the polar phase in the film's named orientation, in meV per formula unit", "methods_and_checks": ["DFT, from structures that the learned potential PET-MAD proposed. Each semilocal functional has its own relaxations, and any other method is a single point on those of r²SCAN+rVV10. A film is a bulk cell, strained from its own composition's stress-free polar phase. This phase takes its lowest orientation on that plane in r²SCAN+rVV10, while the polar one that it's set against isn't turned. The other methods mostly keep that orientation, which needn't be their lowest. The nearest checks against measurements follow, for r²SCAN+rVV10. The tetragonal phase's energy over the monoclinic's at 0 K, against the heats of that change in hot HfO2 and ZrO2: 28% too high on 2 values (mark 30%); the change is 98% off. This missed our marks. Whether the dopants with which one lab found a high remanent polarisation (Y, La, Sr, Ba, Nd, Sm and Er) favour polar over monoclinic HfO2, at 6.25%, more than those with a low one (Al, Ga, In, Mg, Co and Ni): 42 of 42 pairs go the right way. This met our marks. The order within either group wasn't tested. Which way HfO2's phases move with more Y, Sr, Ba, Mg or Ce, against experiment: 5 of 6 go the right way. This met our marks. The wrong one is Mg's."], "members": [{"member": "-2%", "note": "Its own record lists a doubt. The cell that is listed as tetragonal is so only on average. It has distorted with the cell's own period, and only 29% of the Hf and Zr that could have eight bonds keep them. An undistorted tetragonal phase would lie higher.", "r²SCAN+rVV10": 22.5, "r²SCAN": 18.2, "PBEsol": 17.0, "LDA": 17.9, "HSE06": 5.4}, {"member": "0%", "note": "Its own record lists a doubt. The cell that is listed as tetragonal is so only on average. It has distorted with the cell's own period, and only 32% of the Hf and Zr that could have eight bonds keep them. An undistorted tetragonal phase would lie higher.", "r²SCAN+rVV10": 33.0, "r²SCAN": 25.0, "PBEsol": 29.6, "LDA": 35.9, "HSE06": 22.4}, {"member": "2%", "note": "No value, as the polar phase distorted past our own limits for counting it as that phase, or changed its variant."}], "agreement": {"margin": 2.0, "all methods": {"on_each_member's_sign": {"agree": 2, "disagree": 0}, "on_each_pair's_order": {"agree": 1, "disagree": 0}}, "r²SCAN against r²SCAN+rVV10": {"on_each_member's_sign": {"agree": 2, "disagree": 0}, "on_each_pair's_order": {"agree": 1, "disagree": 0}, "mean_difference": -6.15, "mean_absolute_difference_as_percent_of_the_mean_size": 22.2, "mean_absolute_difference_in_changes_between_members_as_percent_of_their_mean_size": 35.2}, "PBEsol against r²SCAN+rVV10": {"on_each_member's_sign": {"agree": 2, "disagree": 0}, "on_each_pair's_order": {"agree": 1, "disagree": 0}, "mean_difference": -4.45, "mean_absolute_difference_as_percent_of_the_mean_size": 16.0, "mean_absolute_difference_in_changes_between_members_as_percent_of_their_mean_size": 20.0}, "LDA against r²SCAN+rVV10": {"on_each_member's_sign": {"agree": 2, "disagree": 0}, "on_each_pair's_order": {"agree": 1, "disagree": 0}, "mean_difference": -0.85, "mean_absolute_difference_as_percent_of_the_mean_size": 13.5, "mean_absolute_difference_in_changes_between_members_as_percent_of_their_mean_size": 71.4}, "HSE06 against r²SCAN+rVV10": {"on_each_member's_sign": {"agree": 2, "disagree": 0}, "on_each_pair's_order": {"agree": 1, "disagree": 0}, "mean_difference": -13.9, "mean_absolute_difference_as_percent_of_the_mean_size": 49.9, "mean_absolute_difference_in_changes_between_members_as_percent_of_their_mean_size": 61.9}}}, {"quantity": "the best-oriented polar phase's energy over that of the polar phase in the film's named orientation, in meV per formula unit", "methods_and_checks": ["DFT, from structures that the learned potential PET-MAD proposed. Each semilocal functional has its own relaxations, and any other method is a single point on those of r²SCAN+rVV10. A film is a bulk cell, strained from its own composition's stress-free polar phase. This phase takes its lowest orientation on that plane in r²SCAN+rVV10, while the polar one that it's set against isn't turned. The other methods mostly keep that orientation, which needn't be their lowest. The nearest checks against measurements follow, for r²SCAN+rVV10. The tetragonal phase's energy over the monoclinic's at 0 K, against the heats of that change in hot HfO2 and ZrO2: 28% too high on 2 values (mark 30%); the change is 98% off. This missed our marks. Whether the dopants with which one lab found a high remanent polarisation (Y, La, Sr, Ba, Nd, Sm and Er) favour polar over monoclinic HfO2, at 6.25%, more than those with a low one (Al, Ga, In, Mg, Co and Ni): 42 of 42 pairs go the right way. This met our marks. The order within either group wasn't tested. Which way HfO2's phases move with more Y, Sr, Ba, Mg or Ce, against experiment: 5 of 6 go the right way. This met our marks. The wrong one is Mg's."], "members": [{"member": "-2%", "r²SCAN+rVV10": -14.0, "r²SCAN": -10.2, "PBEsol": -14.6, "LDA": -17.5, "HSE06": -26.3}, {"member": "0%", "r²SCAN+rVV10": 0.0, "r²SCAN": 0.0, "PBEsol": 0.0, "LDA": 0.0, "HSE06": -0.1}, {"member": "2%", "note": "No value, as the polar phase distorted past our own limits for counting it as that phase, or changed its variant."}], "agreement": {"margin": 2.0, "all methods": {"on_each_member's_sign": {"agree": 1, "disagree": 0, "too_close_to_tell": 1}, "on_each_pair's_order": {"agree": 1, "disagree": 0}}, "r²SCAN against r²SCAN+rVV10": {"on_each_member's_sign": {"agree": 1, "disagree": 0, "too_close_to_tell": 1}, "on_each_pair's_order": {"agree": 1, "disagree": 0}, "mean_difference": 1.9, "mean_absolute_difference_as_percent_of_the_mean_size": 27.1, "mean_absolute_difference_in_changes_between_members_as_percent_of_their_mean_size": 27.1}, "PBEsol against r²SCAN+rVV10": {"on_each_member's_sign": {"agree": 1, "disagree": 0, "too_close_to_tell": 1}, "on_each_pair's_order": {"agree": 1, "disagree": 0}, "mean_difference": -0.3, "mean_absolute_difference_as_percent_of_the_mean_size": 4.3, "mean_absolute_difference_in_changes_between_members_as_percent_of_their_mean_size": 4.3}, "LDA against r²SCAN+rVV10": {"on_each_member's_sign": {"agree": 1, "disagree": 0, "too_close_to_tell": 1}, "on_each_pair's_order": {"agree": 1, "disagree": 0}, "mean_difference": -1.75, "mean_absolute_difference_as_percent_of_the_mean_size": 25.0, "mean_absolute_difference_in_changes_between_members_as_percent_of_their_mean_size": 25.0}, "HSE06 against r²SCAN+rVV10": {"on_each_member's_sign": {"agree": 1, "disagree": 0, "too_close_to_tell": 1}, "on_each_pair's_order": {"agree": 1, "disagree": 0}, "mean_difference": -6.2, "mean_absolute_difference_as_percent_of_the_mean_size": 88.6, "mean_absolute_difference_in_changes_between_members_as_percent_of_their_mean_size": 87.1}}}, {"quantity": "the polar phase's gap, in eV", "methods_and_checks": ["DFT, from structures that the learned potential PET-MAD proposed. Each semilocal functional has its own relaxations, and any other method is a single point on those of r²SCAN+rVV10. A film is a bulk cell, strained from its own composition's stress-free polar phase. The gap counts a defect's level. The nearest checks against measurements follow. The HSE06 gap, against a film of Hf0.5Zr0.5O2: 6% too high on 1 value (mark 10%). This met our marks."], "members": [{"member": "-2%", "r²SCAN+rVV10": 4.24, "r²SCAN": 4.25, "PBEsol": 3.73, "LDA": 3.71, "HSE06": 5.4}, {"member": "0%", "r²SCAN+rVV10": 4.27, "r²SCAN": 4.27, "PBEsol": 3.77, "LDA": 3.76, "HSE06": 5.43}, {"member": "2%", "note": "No value, as the polar phase distorted past our own limits for counting it as that phase, or changed its variant."}], "agreement": {"margin": 0.03, "all methods": {"on_each_member's_sign": {"agree": 2, "disagree": 0}, "on_each_pair's_order": {"agree": 0, "disagree": 0, "too_close_to_tell": 1}}, "r²SCAN against r²SCAN+rVV10": {"on_each_member's_sign": {"agree": 2, "disagree": 0}, "on_each_pair's_order": {"agree": 0, "disagree": 0, "too_close_to_tell": 1}, "mean_difference": 0.005, "mean_absolute_difference_as_percent_of_the_mean_size": 0.1, "mean_absolute_difference_in_changes_between_members_as_percent_of_their_mean_size": null}, "PBEsol against r²SCAN+rVV10": {"on_each_member's_sign": {"agree": 2, "disagree": 0}, "on_each_pair's_order": {"agree": 0, "disagree": 0, "too_close_to_tell": 1}, "mean_difference": -0.505, "mean_absolute_difference_as_percent_of_the_mean_size": 11.9, "mean_absolute_difference_in_changes_between_members_as_percent_of_their_mean_size": null}, "LDA against r²SCAN+rVV10": {"on_each_member's_sign": {"agree": 2, "disagree": 0}, "on_each_pair's_order": {"agree": 0, "disagree": 0, "too_close_to_tell": 1}, "mean_difference": -0.52, "mean_absolute_difference_as_percent_of_the_mean_size": 12.2, "mean_absolute_difference_in_changes_between_members_as_percent_of_their_mean_size": null}, "HSE06 against r²SCAN+rVV10": {"on_each_member's_sign": {"agree": 2, "disagree": 0}, "on_each_pair's_order": {"agree": 0, "disagree": 0, "too_close_to_tell": 1}, "mean_difference": 1.16, "mean_absolute_difference_as_percent_of_the_mean_size": 27.3, "mean_absolute_difference_in_changes_between_members_as_percent_of_their_mean_size": null}}}, {"quantity": "the barrier to uniform reversal by the tetragonal structure, in meV per formula unit", "methods_and_checks": ["DFT, from structures that the learned potential PET-MAD proposed. Each semilocal functional has its own relaxations, and any other method is a single point on those of r²SCAN+rVV10. A film is a bulk cell, strained from its own composition's stress-free polar phase. A barrier is its top over the starting state, so it leaves out the larger climb from any lower structure on the way. Barriers have no measured values. The nearest checks against measurements follow, for r²SCAN+rVV10. The steepest slope of a uniform reversal's energy against its polarisation, on the route where it's least, against the coercive fields along c of (111) HfO2 films with Ce, Y or Zr: 7.7 times as large on 5 values (mark 50%). This missed our marks. Films switch by nuclei and moving walls."], "members": [{"member": "-2%", "r²SCAN+rVV10": 75.8, "r²SCAN": 71.4, "PBEsol": 79.3, "LDA": 84.6, "HSE06": 69.3}, {"member": "0%", "note": "Its own record lists a doubt. In r²SCAN the band by the tetragonal structure settled on another way than in r²SCAN+rVV10, so its top (53.1 meV per formula unit) isn't counted as this route's barrier. In PBEsol the band by the tetragonal structure settled on another way than in r²SCAN+rVV10, so its top (43.9 meV per formula unit) isn't counted as this route's barrier.", "r²SCAN+rVV10": 56.0, "LDA": 60.2, "HSE06": 48.9}, {"member": "2%", "note": "No value, as the polar phase distorted past our own limits for counting it as that phase, or changed its variant."}], "agreement": {"margin": 2.0, "all methods": {"on_each_member's_sign": {"agree": 2, "disagree": 0}, "on_each_pair's_order": {"agree": 1, "disagree": 0}}, "LDA against r²SCAN+rVV10": {"on_each_member's_sign": {"agree": 2, "disagree": 0}, "on_each_pair's_order": {"agree": 1, "disagree": 0}, "mean_difference": 6.5, "mean_absolute_difference_as_percent_of_the_mean_size": 9.9, "mean_absolute_difference_in_changes_between_members_as_percent_of_their_mean_size": 23.2}, "HSE06 against r²SCAN+rVV10": {"on_each_member's_sign": {"agree": 2, "disagree": 0}, "on_each_pair's_order": {"agree": 1, "disagree": 0}, "mean_difference": -6.8, "mean_absolute_difference_as_percent_of_the_mean_size": 10.3, "mean_absolute_difference_in_changes_between_members_as_percent_of_their_mean_size": 3.0}}}, {"quantity": "the barrier to uniform reversal across the cation planes, in meV per formula unit", "methods_and_checks": ["DFT, from structures that the learned potential PET-MAD proposed. Each semilocal functional has its own relaxations, and any other method is a single point on those of r²SCAN+rVV10. A film is a bulk cell, strained from its own composition's stress-free polar phase. A barrier is its top over the starting state, so it leaves out the larger climb from any lower structure on the way. Barriers have no measured values. The nearest checks against measurements follow, for r²SCAN+rVV10. The steepest slope of a uniform reversal's energy against its polarisation, on the route where it's least, against the coercive fields along c of (111) HfO2 films with Ce, Y or Zr: 7.7 times as large on 5 values (mark 50%). This missed our marks. Films switch by nuclei and moving walls."], "members": [{"member": "-2%", "r²SCAN+rVV10": 142.1, "r²SCAN": 153.6, "PBEsol": 140.9, "LDA": 139.2, "HSE06": 163.6}, {"member": "0%", "r²SCAN+rVV10": 164.3, "r²SCAN": 181.0, "PBEsol": 163.7, "LDA": 157.6, "HSE06": 193.6}, {"member": "2%", "note": "No value, as the polar phase distorted past our own limits for counting it as that phase, or changed its variant."}], "agreement": {"margin": 2.0, "all methods": {"on_each_member's_sign": {"agree": 2, "disagree": 0}, "on_each_pair's_order": {"agree": 1, "disagree": 0}}, "r²SCAN against r²SCAN+rVV10": {"on_each_member's_sign": {"agree": 2, "disagree": 0}, "on_each_pair's_order": {"agree": 1, "disagree": 0}, "mean_difference": 14.1, "mean_absolute_difference_as_percent_of_the_mean_size": 9.2, "mean_absolute_difference_in_changes_between_members_as_percent_of_their_mean_size": 23.4}, "PBEsol against r²SCAN+rVV10": {"on_each_member's_sign": {"agree": 2, "disagree": 0}, "on_each_pair's_order": {"agree": 1, "disagree": 0}, "mean_difference": -0.9, "mean_absolute_difference_as_percent_of_the_mean_size": 0.6, "mean_absolute_difference_in_changes_between_members_as_percent_of_their_mean_size": 2.7}, "LDA against r²SCAN+rVV10": {"on_each_member's_sign": {"agree": 2, "disagree": 0}, "on_each_pair's_order": {"agree": 1, "disagree": 0}, "mean_difference": -4.8, "mean_absolute_difference_as_percent_of_the_mean_size": 3.1, "mean_absolute_difference_in_changes_between_members_as_percent_of_their_mean_size": 17.1}, "HSE06 against r²SCAN+rVV10": {"on_each_member's_sign": {"agree": 2, "disagree": 0}, "on_each_pair's_order": {"agree": 1, "disagree": 0}, "mean_difference": 25.4, "mean_absolute_difference_as_percent_of_the_mean_size": 16.6, "mean_absolute_difference_in_changes_between_members_as_percent_of_their_mean_size": 35.1}}}, {"quantity": "the barrier on the lowest free path found, in meV per formula unit", "methods_and_checks": ["DFT, from structures that the learned potential PET-MAD proposed. Each semilocal functional has its own relaxations, and any other method is a single point on those of r²SCAN+rVV10. A film is a bulk cell, strained from its own composition's stress-free polar phase. A barrier is its top over the starting state, so it leaves out the larger climb from any lower structure on the way. On a free path the rows of atoms needn't reverse in step, so its barrier depends on the cell's size. The main method is r²SCAN+rVV10. The other methods have only the saddle that is highest in the main one. Barriers have no measured values. The nearest checks against measurements follow, for r²SCAN+rVV10. The steepest slope of a uniform reversal's energy against its polarisation, on the route where it's least, against the coercive fields along c of (111) HfO2 films with Ce, Y or Zr: 7.7 times as large on 5 values (mark 50%). This missed our marks. Films switch by nuclei and moving walls."], "members": [{"member": "-2%", "note": "Its own record lists a doubt. In PET-MAD the free path passes through a structure 62 meV per formula unit below both polar states. The barrier that is given counts from the start, and the climb out of that structure is larger.", "r²SCAN+rVV10": 37.0, "r²SCAN": 37.6, "PBEsol": 34.7, "LDA": 37.0, "HSE06": 38.9}, {"member": "0%", "note": "Its own record lists a doubt. In r²SCAN no saddle was found near the free path's top, so it has no value there.", "r²SCAN+rVV10": 45.2, "PBEsol": 43.9, "LDA": 47.4, "HSE06": 38.5}, {"member": "2%", "note": "No value, as the polar phase distorted past our own limits for counting it as that phase, or changed its variant."}], "agreement": {"margin": 2.0, "all methods": {"on_each_member's_sign": {"agree": 2, "disagree": 0}, "on_each_pair's_order": {"agree": 0, "disagree": 0, "too_close_to_tell": 1}}, "PBEsol against r²SCAN+rVV10": {"on_each_member's_sign": {"agree": 2, "disagree": 0}, "on_each_pair's_order": {"agree": 1, "disagree": 0}, "mean_difference": -1.8, "mean_absolute_difference_as_percent_of_the_mean_size": 4.4, "mean_absolute_difference_in_changes_between_members_as_percent_of_their_mean_size": 12.2}, "LDA against r²SCAN+rVV10": {"on_each_member's_sign": {"agree": 2, "disagree": 0}, "on_each_pair's_order": {"agree": 1, "disagree": 0}, "mean_difference": 1.1, "mean_absolute_difference_as_percent_of_the_mean_size": 2.7, "mean_absolute_difference_in_changes_between_members_as_percent_of_their_mean_size": 26.8}, "HSE06 against r²SCAN+rVV10": {"on_each_member's_sign": {"agree": 2, "disagree": 0}, "on_each_pair's_order": {"agree": 0, "disagree": 0, "too_close_to_tell": 1}, "mean_difference": -2.4, "mean_absolute_difference_as_percent_of_the_mean_size": 10.5, "mean_absolute_difference_in_changes_between_members_as_percent_of_their_mean_size": 104.9}}}, {"quantity": "the polarisation that reverses by the tetragonal structure, in μC/cm²", "methods_and_checks": ["DFT, from structures that the learned potential PET-MAD proposed. Each semilocal functional has its own relaxations, and any other method is a single point on those of r²SCAN+rVV10. A film is a bulk cell, strained from its own composition's stress-free polar phase. The nearest checks against measurements follow, for r²SCAN+rVV10. The polarisation by the tetragonal route, against spontaneous ones inferred from Y-doped HfO2 films: 12% off on 3 values (mark 20%). This met our marks. That polarisation, against √3 times the remanent one of (111) HfO2 films with Ce, Y or Zr: 2.1 times as large on 5 values (mark 20%); the changes are 46% off; 2 of 2 go the right way. This missed our marks. A remanent value counts only the part of a film that is polar and switches."], "members": [{"member": "-2%", "r²SCAN+rVV10": 56.8, "r²SCAN": 54.8, "PBEsol": 57.0, "LDA": 59.2}, {"member": "0%", "r²SCAN+rVV10": 49.1, "r²SCAN": 46.0, "PBEsol": 49.6, "LDA": 52.8}, {"member": "2%", "note": "No value, as the polar phase distorted past our own limits for counting it as that phase, or changed its variant."}], "agreement": {"margin": 0.3, "all methods": {"on_each_member's_sign": {"agree": 2, "disagree": 0}, "on_each_pair's_order": {"agree": 1, "disagree": 0}}, "r²SCAN against r²SCAN+rVV10": {"on_each_member's_sign": {"agree": 2, "disagree": 0}, "on_each_pair's_order": {"agree": 1, "disagree": 0}, "mean_difference": -2.55, "mean_absolute_difference_as_percent_of_the_mean_size": 4.8, "mean_absolute_difference_in_changes_between_members_as_percent_of_their_mean_size": 14.3}, "PBEsol against r²SCAN+rVV10": {"on_each_member's_sign": {"agree": 2, "disagree": 0}, "on_each_pair's_order": {"agree": 1, "disagree": 0}, "mean_difference": 0.35, "mean_absolute_difference_as_percent_of_the_mean_size": 0.7, "mean_absolute_difference_in_changes_between_members_as_percent_of_their_mean_size": 3.9}, "LDA against r²SCAN+rVV10": {"on_each_member's_sign": {"agree": 2, "disagree": 0}, "on_each_pair's_order": {"agree": 1, "disagree": 0}, "mean_difference": 3.05, "mean_absolute_difference_as_percent_of_the_mean_size": 5.8, "mean_absolute_difference_in_changes_between_members_as_percent_of_their_mean_size": 16.9}}}, {"quantity": "the polarisation that reverses across the cation planes, in μC/cm²", "methods_and_checks": ["DFT, from structures that the learned potential PET-MAD proposed. Each semilocal functional has its own relaxations, and any other method is a single point on those of r²SCAN+rVV10. A film is a bulk cell, strained from its own composition's stress-free polar phase. The nearest checks against measurements follow, for r²SCAN+rVV10. The polarisation by the tetragonal route, against spontaneous ones inferred from Y-doped HfO2 films: 12% off on 3 values (mark 20%). This met our marks. That polarisation, against √3 times the remanent one of (111) HfO2 films with Ce, Y or Zr: 2.1 times as large on 5 values (mark 20%); the changes are 46% off; 2 of 2 go the right way. This missed our marks. A remanent value counts only the part of a film that is polar and switches."], "members": [{"member": "-2%", "r²SCAN+rVV10": 71.3, "r²SCAN": 72.5, "PBEsol": 71.1, "LDA": 71.2}, {"member": "0%", "r²SCAN+rVV10": 74.0, "r²SCAN": 76.0, "PBEsol": 73.4, "LDA": 72.5}, {"member": "2%", "note": "No value, as the polar phase distorted past our own limits for counting it as that phase, or changed its variant."}], "agreement": {"margin": 0.3, "all methods": {"on_each_member's_sign": {"agree": 2, "disagree": 0}, "on_each_pair's_order": {"agree": 1, "disagree": 0}}, "r²SCAN against r²SCAN+rVV10": {"on_each_member's_sign": {"agree": 2, "disagree": 0}, "on_each_pair's_order": {"agree": 1, "disagree": 0}, "mean_difference": 1.6, "mean_absolute_difference_as_percent_of_the_mean_size": 2.2, "mean_absolute_difference_in_changes_between_members_as_percent_of_their_mean_size": 29.6}, "PBEsol against r²SCAN+rVV10": {"on_each_member's_sign": {"agree": 2, "disagree": 0}, "on_each_pair's_order": {"agree": 1, "disagree": 0}, "mean_difference": -0.4, "mean_absolute_difference_as_percent_of_the_mean_size": 0.6, "mean_absolute_difference_in_changes_between_members_as_percent_of_their_mean_size": 14.8}, "LDA against r²SCAN+rVV10": {"on_each_member's_sign": {"agree": 2, "disagree": 0}, "on_each_pair's_order": {"agree": 1, "disagree": 0}, "mean_difference": -0.8, "mean_absolute_difference_as_percent_of_the_mean_size": 1.1, "mean_absolute_difference_in_changes_between_members_as_percent_of_their_mean_size": 51.9}}}]}